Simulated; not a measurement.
{"formula": "LuAg2", "space_group": "I4/mmm", "property": "relaxed structure and ground state", "method": {"name": "r²SCAN+D3", "program": "dft", "in_general": "The crystal is relaxed with density functional theory in a plane-wave PAW code, using r²SCAN+D3, with spin. That is r²SCAN, a meta-GGA functional, with the D3(BJ) correction for dispersion forces. DFT starts from a learned potential's guess (PET-MAD or PET-OMat) where that lies near the starting structure, and from the starting structure too where the guess goes far. A few collinear magnetic orders are tried wherever a moment survives, and the relaxation keeps the starting symmetry unless such an order lowers it. All this is at 0 K, for perfectly ordered crystals, without zero-point energy, spin–orbit coupling or a Hubbard U. D3 adds an attraction between pairs of atoms, whose strength goes by their elements and their numbers of neighbours. It is used with Becke–Johnson damping and without its three-body term. D4 has one, but its pair terms differ too, since they depend on charges and have other fitted numbers. In the binding between layers, chains or molecules, that difference outweighed the triples in about half of 38 crystals that we compared. For some elements the pairs' strength can change abruptly with the number of neighbours, which put steps of up to 75 meV per atom in the energies of their measured crystals as we scaled the cells. Such steps turned up with Cr, Mn, Fe, Co, Ni, Ge, Mo, Tc, Ru, Pd, In, Sn, W, Re, Tl and Pb, though seldom with some of them."}, "values": {"volume_Å3_per_atom": 19.63, "density_g_per_cm3": 11.02, "formation_energy_eV_per_atom": -0.314, "band_gap_eV": 0.0, "magnetic_order": "none"}, "structure": {"cell": {"a": 3.605, "c": 9.062}, "sites": [["Lu", "2a", 0, 0, 0], ["Ag", "4e", 0, 0, 0.3306]], "relaxed_in": "r²SCAN+D3", "starting_structure": "a calculated one from the Materials Project", "before_relaxation": {"space_group": "I4/mmm", "cell": {"a": 3.638, "c": 9.055}, "sites": [["Lu", "2a", 0, 0, 0], ["Ag", "4e", 0, 0, 0.3316]]}}, "notes_on_the_results": {"notes": ["Relaxed LuAg₂: space group I4/mmm, 3 atoms in the primitive cell, 19.63 Å³ per atom, 11.02 g/cm³", "Neighbours: Lu has 10 Ag (8 at 2.98 and 2 at 3.00 Å) and 4 Lu at 3.61 Å. Ag has 5 Ag (4 at 2.94 and 1 at 3.07 Å) and 5 Lu (4 at 2.98 and 1 at 3.00 Å).", "Formation energy: −0.314 eV per atom, from hcp Lu (space group P6_3/mmc, ferromagnetic in r²SCAN+D3, unlike the real metal; the moments lower it by about 25 meV per atom) and fcc Ag (space group Fm-3m).", "Magnetism: no moments. No lower state came from starting with parallel spins.", "Band gap (r²SCAN+D3): none, so it is a metal. The density of states at the Fermi level, averaged over about 0.1 eV, is 0.32 per eV per atom."]}, "run_times": {"this_calculation": ["r²SCAN+D3 single point, 4 runs (3 atoms): from 4 s (512 k-points, light settings) to 7 s (512 k-points, spin-polarised, light settings) on 4 vCPUs (AMD EPYC), summing to 22 s.", "r²SCAN+D3 relaxation (3 atoms, 600 k-points, 5 steps): 10 s on 4 vCPUs (AMD EPYC).", "r²SCAN+D3 relaxation (3 atoms, 3,888 k-points, 5 steps): 11 s on 16 vCPUs (AMD EPYC).", "r²SCAN+D3 single point with band energies (3 atoms, 864 k-points, bands at 336 k-points): 10 s on 4 vCPUs (AMD EPYC).", "s-dftd3, D3 dispersion energies at several volumes (3 atoms): 2 s on 4 vCPUs (AMD EPYC).", "Together these used 5.9 vCPU-minutes."]}}